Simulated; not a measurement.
{"formula": "PdInTeO6", "space_group": "P4_2nm", "property": "Bader charges", "method": {"name": "r²SCAN, with Bader's analysis of the density", "program": "our DFT code", "known_error": "In our tests on over 100 crystals, our DFT code's and VASP's mean charges of an element differed by 0.01 e in the median, and by about 0.3 e at most, in perchlorates, where our DFT code's match a calculation with all the electrons."}, "notes": ["A Bader charge is not an oxidation state: in a salt it's usually smaller, and in an alloy it also counts how the atoms share the space.", "Our own script averages the atoms' charges, and gives any maximum of the density on a bond between two like atoms of a non-metal or metalloid to those atoms.", "Electrons between the atoms, as in an electride, count as an atom's unless the density has a maximum there.", "The values leave out spin–orbit coupling.", "The remaining notes are on the crystal's structure and ground state.", "Without a U, r²SCAN can turn an insulating oxide or halide with moments into a metal.", "r²SCAN can give a metal moments that are too large, or that the real one lacks, and can choose the wrong order."], "caution": "The crystal's structure or ground state is in some doubt; see the notes after the results.", "values": {"mean_charges_e": {"Pd": 1.38, "In": 2.06, "Te": 3.38, "O": -1.14}, "mean_basin_volumes_Å3": {"Pd": 12.5, "In": 11.2, "Te": 8.9, "O": 12.5}}, "structure": {"cell": {"a": 4.741, "c": 9.567}, "sites": [["Pd", "2a", 0, 0, 0], ["In", "2a", 0, 0, 0.331], ["Te", "2a", 0, 0, 0.6648], ["O", "4c", 0.1842, 0.1842, 0.8212], ["O", "4c", 0.1908, 0.1908, 0.5113], ["O", "4c", 0.2097, 0.2097, 0.1639]], "relaxed_in": "r²SCAN", "starting_structure": "a calculated one from the Alexandria database"}, "ground_state": {"method": "r²SCAN", "program": "our DFT code", "energy_above_hull_meV_per_atom": 66, "magnetic_order": "ferromagnetic", "kind_of_order_is_decided_in_this_method": false}, "notes_on_the_results": {"notes": ["The remaining notes are on the crystal's structure and ground state.", "The magnetic order is undecided, since the lowest states are too close to rank with confidence."]}, "run_times": {"this_property": ["Our DFT code, r²SCAN single point with Bader charges (18 atoms, 432 k-points, spin-polarised): 48 s on 16 vCPUs (AMD EPYC)."]}}